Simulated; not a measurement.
{"formula": "CoNi2Pd6", "space_group": "Fmmm", "property": "electric field gradients and quadrupole couplings", "method": {"name": "r²SCAN", "program": "our DFT code", "known_error": "These runs use our DFT code's usual PAW data, as the ground state did."}, "notes": ["The gradients are for atoms at rest. Vzz is the tensor's principal value of largest size. A coupling is the size of eQVzz/h, for the isotope's tabulated quadrupole moment Q (Stone, IAEA, INDC(NDS)-0833, 2021). A site's number counts its element's sites in the structure's order.", "The gradients are those of the magnetic state, whose order, uneven filling of the orbitals or slight distortion can give a site a gradient or an asymmetry that the structure's symmetry forbids. Where it makes a site's atoms differ, the largest is given. An NQR line leaves out the hyperfine field of that order, which would split it.", "The remaining notes are on the crystal's structure and ground state.", "r²SCAN puts the magnetic metals Cr, Fe and Co too low in energy beside many of their compounds, so one that has been made can seem unstable, most of all where that element is among its competing phases.", "r²SCAN can give a metal moments that are too large, or that the real one lacks, and can choose the wrong order."], "caution": "Some of these results are doubtful; see the notes after them.", "values": {"sites": {"Co": {"Vzz_1e21_V_per_m2": 4.49, "asymmetry": 0.12, "Vzz_axis": "along b", "isotope": "59Co", "quadrupole_coupling_size_MHz": 45.6, "highest_NQR_line_MHz": 9.76}, "Ni": {"Vzz_1e21_V_per_m2": 6.68, "asymmetry": 0.04, "isotope": "61Ni", "quadrupole_coupling_size_MHz": 26.2, "highest_NQR_line_MHz": 13.1}, "Pd1": {"Vzz_1e21_V_per_m2": 0.88, "asymmetry": 0.41, "isotope": "105Pd", "quadrupole_coupling_size_MHz": 14.1, "highest_NQR_line_MHz": 4.09}, "Pd2": {"Vzz_1e21_V_per_m2": 0.87, "asymmetry": 0.32, "isotope": "105Pd", "quadrupole_coupling_size_MHz": 13.9, "highest_NQR_line_MHz": 4.09}}}, "structure": {"cell": {"a": 3.891, "b": 10.867, "c": 11.673}, "sites": [["Co", "4a", 0, 0, 0], ["Ni", "8i", 0, 0, 0.3346], ["Pd", "8h", 0, 0.3429, 0], ["Pd", "16m", 0, 0.1562, 0.1673]], "relaxed_in": "r²SCAN", "starting_structure": "a guess, made by putting other elements into another crystal's structure, and relaxing or resizing it with learned potentials"}, "ground_state": {"method": "r²SCAN", "program": "our DFT code", "energy_above_hull_meV_per_atom": 4, "magnetic_order": "ferromagnetic"}, "notes_on_the_results": {"notes": ["The gradient at Pd1 and Pd2 is what is left of large parts that cancel. In our repeats of gradients over 0.3 × 10²¹ V/m² that passed our other checks, our DFT code's and VASP's sizes differed by over a quarter at 3 of 36 sites of Pd.", "The gradient at Ni is less sure than the known error says. In our repeats of gradients over 0.3 × 10²¹ V/m² that passed our other checks, our DFT code's and VASP's sizes differed by over a quarter at 17 of 48 sites of Ni, against 4% of the sites of most other elements.", "At Ni, Pd1 and Pd2, a coarser mesh of k-points may change the gradient by up to a quarter, or by 0.04 × 10²¹ V/m² where it is small."]}, "run_times": {"this_property": ["Our DFT code, r²SCAN single point with electric field gradients (9 atoms, 3,600 k-points, spin-polarised): 1.9 min on 16 vCPUs (Intel Xeon).", "Our DFT code, r²SCAN single point with electric field gradients on a coarser k-mesh as a check (9 atoms, 1,536 k-points, spin-polarised): 1.9 min on 16 vCPUs (Intel Xeon).", "Together these used 59 vCPU-minutes."]}}